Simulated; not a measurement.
{"formula": "Ag5GaSn", "space_group": "C2/c", "property": "orbital make-up of the electronic states", "method": {"name": "r²SCAN, with Löwdin's projections of the states", "program": "our DFT code", "known_error": "In our tests on 61 crystals, our DFT code and VASP agreed within 0.05 eV on a centre and 1 point on a share nine times in ten, but another choice of orbitals often changes a share by 10 to 60% of itself, and typically moves a centre by 0.1 eV, or by 0.3 for an early metal's d and 0.7 for a metal's p."}, "notes": ["Our DFT code projects the states on free atoms' orbitals, made orthogonal by Löwdin's method, and our own script averages over energy, so counts and shares are approximate.", "A shell's centre is the mean energy of the middle 80% of its filled states, over all its element's atoms, and its marks are the means around their 10% and 90% points. Its count includes its share of the bonds, so a formally empty shell has one too.", "Energies are from the Fermi level, and states are counted down to −12 eV, or −17 for Ga 4s, Ga 4p, Sn 5s and Sn 5p. A shell may have gaps between its marks, so its centre is a mean and needn't be a level. Weight in a distant band can pull a mark far out, and the centre too.", "Densities of states are of both spins, and are converged to about 5%, except beside narrow peaks and in dips. Those at the Fermi level are averaged over about 0.1 eV, so beside a steep edge they take in its tail.", "The rest of the states lies in shells that aren't named, such as most elements' outer s, or in no orbital, as between the atoms. Most metals' empty p shells aren't projected on, so their neighbours' counts and shares take in part of that weight.", "These states are calculated without spin–orbit coupling, which would split Sn 5p.", "The remaining notes are on the crystal's structure and ground state.", "r²SCAN puts grey tin, the reference for Sn, about 0.1 eV per atom too far below white tin, the metal (against the real difference in Mehl et al., arXiv:2010.07168). So a metal's formation energy can be about 0.1 eV too high for each Sn atom, as our fit to measured intermetallics also finds, with a wide scatter. That changes its energy above the hull only where elemental Sn is a competing phase."], "structure": {"cell": {"a": 12.451, "b": 7.809, "c": 5.341, "beta": 98.94}, "sites": [["Ag", "4e", 0, 0.6039, 0.25], ["Ag", "8f", 0.1007, 0.0613, 0.6438], ["Ag", "8f", 0.1842, 0.4011, 0.4937], ["Ga", "4e", 0, 0.2504, 0.25], ["Sn", "4c", 0.25, 0.25, 0]], "relaxed_in": "r²SCAN", "starting_structure": "a calculated one from the Alexandria database"}, "values": {"filled_shells": {"Ag 4d": {"electrons_per_atom": 9.8, "centre_eV": -5.2, "lower_mark_eV": -6.4, "upper_mark_eV": -4.0}, "Ga 4s": {"electrons_per_atom": 1.5, "centre_eV": -6.44, "lower_mark_eV": -8.8, "upper_mark_eV": -1.5}, "Ga 4p": {"electrons_per_atom": 2.5, "centre_eV": -3.39, "lower_mark_eV": -6.7, "upper_mark_eV": -0.6}, "Sn 5s": {"electrons_per_atom": 1.6, "centre_eV": -7.49, "lower_mark_eV": -9.5, "upper_mark_eV": -2.0}, "Sn 5p": {"electrons_per_atom": 3.1, "centre_eV": -3.28, "lower_mark_eV": -6.5, "upper_mark_eV": -0.6}}, "states_at_the_fermi_level_per_eV_per_atom": 0.27, "mean_states_per_eV_per_atom_in_ranges_from_the_fermi_level": {"−1.5 to 0 eV": 0.28, "−0.3 to 0 eV": 0.27, "0 to 0.3 eV": 0.26, "0 to 1.5 eV": 0.26}, "shares_at_the_fermi_level_percent": {"Sn 5p": 29, "Ga 4p": 24, "Ag 4d": 14, "Ga 4s": 5, "Sn 5s": 3, "the rest": 24}, "states_at_the_fermi_level_per_eV_per_atom_of_its_element": {"Ag 4d": 0.052, "Ga 4s": 0.1, "Ga 4p": 0.46, "Sn 5s": 0.066, "Sn 5p": 0.56}}, "ground_state": {"method": "r²SCAN", "program": "our DFT code", "energy_above_hull_meV_per_atom": 38, "magnetic_order": "none"}, "notes_on_the_results": {"notes": ["Within 1.5 eV of the Fermi level the density of states, per eV and atom and averaged over about 0.1 eV, is highest (0.35) at the lower end of that range. Within 1.5 eV of the Fermi level it is lowest (0.24) at +0.90 eV."]}, "run_times": {"this_property": ["Our DFT code, r²SCAN single point with density of states (14 atoms, 252 k-points, 1,300-point k-mesh for the density of states): 44 s on 16 vCPUs (AMD EPYC)."]}}